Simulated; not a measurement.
{"formula": "Sc4Co7Ge6", "space_group": "Im-3m", "property": "surface energy and work function", "of": {"face": "(1 0 0)", "termination": "half a plane of Sc4Co2, with Ge at 0.51 Å beneath it as cut"}, "method": {"name": "r²SCAN on a slab", "program": "dft", "known_error": "In our r²SCAN tests on four faces of Fe and Ni, work functions were 0.25 to 1.0 eV too low, and Fe's mean surface energy matched measurement; other magnets' are untested."}, "notes": ["Those differ slightly, which adds to the error of any difference between the runs, and can by itself fail a check.", "The slab was started in the crystal's magnetic order, and no other was tried at the face.", "The surface stress is rough: in our test on one face of a metal, it went from 0.8 to 1.9 N/m with the mesh and the thickness.", "The moments are sizes, for each element's outermost atoms, however deep those lie. Each is within a sphere whose radius is about 0.4 of its atom's shortest bond, so a change in that bond at the face changes the value by that alone.", "The cut leaves half of one plane on each side, and a face that ends in a whole plane can have very different values.", "The slab is bare and stoichiometric. A learned potential (PET-OMat) chose its cut and starting positions, from which r²SCAN relaxed it. A reconstruction may have been missed, and no other thickness was tried.", "The remaining notes are on the crystal's structure and ground state.", "r²SCAN can give a metal moments that are too large, or that the real one lacks, and can choose the wrong order."], "caution": "Some of these results are doubtful; see the notes after them.", "structure": {"cell": {"a": 7.806}, "sites": [["Sc", "8c", 0.25, 0.25, 0.25], ["Co", "2a", 0, 0, 0], ["Co", "12d", 0.25, 0, 0.5], ["Ge", "12e", 0.3155, 0, 0]], "relaxed_in": "r²SCAN", "starting_structure": "a calculated one from the Materials Project", "slab": {"atoms": 68, "thickness_A": 15.6, "surface_cell": {"a": 7.8, "b": 7.82, "gamma": 90.0}}}, "values": {"surface_energy_J_per_m2": 2.27, "work_function_eV": 3.26, "tensile_surface_stress_averaged_over_directions_N_per_m": 1.3, "outer_atoms_move_out_from_slab_middle_A": {"Sc": -0.24, "Co": -0.23}, "moment_within_spheres_of_topmost_atoms_μB": {"Co": 1.68}, "their_moment_within_spheres_in_the_crystal_μB": {"Co": 0.82}}, "ground_state": {"method": "r²SCAN", "program": "dft", "energy_above_hull_meV_per_atom": 0, "magnetic_order": "antiferromagnetic"}, "notes_on_the_results": {"notes": ["The final run leaves forces of up to 0.34 eV/Å, so the slab isn't fully relaxed.", "The cut breaks 19.7 Sc–Co (2.76 Å), 19.7 Sc–Ge (2.80 to 2.81 Å), 9.8 Co–Ge (2.42 to 2.46 Å) and 6.6 Co–Co (2.76 Å) bonds per nm², for the two new faces together.", "Another cut of this face gives 2.08 J/m², as the mean of its two sides.", "The remaining notes are on the crystal's structure and ground state.", "A non-collinear magnetic order, of which none was calculated, is likely to be lower.", "In its magnetic order, a distortion strains the crystal by up to 0.2%, which is averaged out in the structure that is given."]}, "run_times": {"this_property": ["The learned potential PET-OMat, first guess at the structure, which DFT may not use (34 atoms): 13 s on 4 vCPUs (AMD EPYC).", "The learned potential PET-OMat, screening and relaxations of candidate slabs, 2 runs (at most 96 atoms): 50 s (2 faces) and 50 s (1 face) on 16 vCPUs (AMD EPYC).", "r²SCAN relaxation in a fixed cell (68 atoms, 20 k-points, spin-polarised, cell with vacuum, 4 steps): 2.8 min on one H100 GPU.", "r²SCAN relaxation in a fixed cell (68 atoms, 25 k-points, spin-polarised, cell with vacuum, 5 steps): 2.6 h on 32 vCPUs (AMD EPYC).", "r²SCAN single point, 2 runs (spin-polarised): 2.4 min (34 atoms, 441 k-points) and 11 min (68 atoms, 35 k-points, cell with vacuum) on 16 vCPUs (Intel Xeon).", "r²SCAN single point (34 atoms, 420 k-points, spin-polarised): 9 s on one H100 GPU.", "r²SCAN relaxation in a fixed cell, 2 runs (68 atoms, spin-polarised, cell with vacuum): 12 min (25 k-points, 7 steps) and 30 min (20 k-points, 11 steps) on 16 vCPUs (AMD EPYC).", "r²SCAN single point, 2 runs (68 atoms, spin-polarised, cell with vacuum): 11 min (49 k-points) and 14 min (35 k-points) on 16 vCPUs (AMD EPYC).", "r²SCAN relaxation in a fixed cell, with its SCF unconverged (68 atoms, 25 k-points, spin-polarised, cell with vacuum): 54 min on 16 vCPUs (AMD EPYC).", "r²SCAN single point (68 atoms, 49 k-points, spin-polarised, cell with vacuum): 1.9 min on one H100 GPU.", "Together these used 119 vCPU-hours and 4.9 min of an H100.", "These runs were for 4 cuts of its faces together."]}}